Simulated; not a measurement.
{"formula": "Nb12MnAl3", "space_group": "Pmmm", "property": "relaxed structure and formation energy", "method": {"name": "r²SCAN", "program": "dft", "known_error": "On magnetic metals in our tests, it missed measured formation enthalpies by 0.08 eV per atom and volumes by 2% on average. Its competing phases and elements may have used any of our builds. Put on one zero, their energies agreed within 0.13 meV per atom in nine of ten, but about one magnetic run in fifty ended in another state."}, "notes": ["A learned potential took the relaxation's first steps, and DFT finished it. No distortion of lower symmetry was looked for, except any that an order of spins or orbitals brings, so the crystal may be unstable against one.", "The hull is built from a list of measured and predicted phases of these elements, in the same method. Most of those were relaxed by a learned potential and then loosely by DFT, which in a few left the potential's cell as it was.", "In our tests the cohesive energies of 22 transition metals missed by 0.4 eV per atom on average, and a compound carries its elements' errors in proportion.", "The states at the Fermi level are averaged over about 0.1 eV.", "A label such as Nb1 counts that element's sites, in the structure's order.", "The formation energy is relative to bcc Nb, antiferromagnetic δ-Mn (lower in r²SCAN than its usual form) and fcc Al.", "Our list of phases has no other structure of this formula, so none was compared.", "r²SCAN can give a metal moments that are too large, or that the real one lacks, and can choose the wrong order."], "structure": {"cell": {"a": 5.166, "b": 5.173, "c": 10.369}, "sites": [["Nb", "2i", 0.2531, 0, 0], ["Nb", "2j", 0.2492, 0, 0.5], ["Nb", "2r", 0, 0.5, 0.1208], ["Nb", "2r", 0, 0.5, 0.3719], ["Nb", "4v", 0.5, 0.2542, 0.2482], ["Mn", "1f", 0.5, 0.5, 0], ["Al", "1h", 0.5, 0.5, 0.5], ["Al", "2q", 0, 0, 0.2512]], "relaxed_in": "r²SCAN", "before_relaxation": {"source": "a calculated one from the Alexandria database", "space_group": "Pmmm", "cell": {"a": 5.19, "b": 5.193, "c": 10.333}, "sites": [["Nb", "2i", 0.2549, 0, 0], ["Nb", "2j", 0.2493, 0, 0.5], ["Nb", "2r", 0, 0.5, 0.1202], ["Nb", "2r", 0, 0.5, 0.3725], ["Nb", "4v", 0.5, 0.254, 0.2438], ["Mn", "1f", 0.5, 0.5, 0], ["Al", "1h", 0.5, 0.5, 0.5], ["Al", "2q", 0, 0, 0.2512]]}}, "values": {"formation_energy_eV_per_atom": -0.185, "energy_above_hull_meV_per_atom": 15, "cohesive_energy_eV_per_atom": 5.88, "band_gap_eV": 0.0, "states_at_fermi_level_per_eV_per_atom": 0.98, "unenhanced_sommerfeld_coefficient_mJ_per_K2_per_mol_of_atoms": 2.31, "density_g_per_cm3": 7.5, "volume_Å3_per_atom": 17.32, "magnetic_order": "ferrimagnetic", "kind_of_order_is_decided_in_this_method": true, "net_moment_μB_per_formula_unit": 0.32, "dimensions_of_bonding": 3, "is_polar": false, "nearest_neighbours_Å": {"Nb–Nb": 2.51, "Nb–Al": 2.87, "Nb–Mn": 2.87}, "neighbours": {"Nb1 and Nb3": "10 Nb (2 at 2.51 to 2.61 and 8 at 3.16 to 3.17 Å), 2 Mn at 2.87 to 2.88 Å and 2 Al at 2.91 to 2.92 Å", "Nb2 and Nb4": "10 Nb (2 at 2.57 to 2.66 and 8 at 3.15 to 3.20 Å) and 4 Al at 2.87 to 2.90 Å", "Nb5": "10 Nb (2 at 2.54 to 2.63 and 8 at 3.15 to 3.20 Å), 1 Mn at 2.87 Å and 3 Al at 2.90 Å", "Mn": "12 Nb (8 at 2.87 and 4 at 2.88 Å) [icosahedron]", "Al1 and Al2": "12 Nb at 2.87 to 2.92 Å [icosahedron]"}, "lowest_mixture_of_other_formulas": [{"formula": "Nb2Al", "space_group": "P4_2/mnm", "share_of_atoms": 0.562, "formation_energy_eV_per_atom": -0.349, "structure_is_from": "the Materials Project"}, {"formula": "Nb", "share_of_atoms": 0.344}, {"formula": "NbMn2", "space_group": "Ama2", "share_of_atoms": 0.094, "formation_energy_eV_per_atom": -0.037}], "energy_above_that_mixture_meV_per_atom": 15}, "run_times": {"relaxation_and_ground_state": ["The learned potential PET-OMat, first guess at the structure, which DFT may not use (16 atoms): 10 s on 4 vCPUs (AMD EPYC).", "r²SCAN single point (16 atoms, 48 k-points, spin-polarised): 27 s on 4 vCPUs (AMD EPYC).", "r²SCAN single point, 15 runs (spin-polarised): from 11 s (16 atoms, 144 k-points, light settings) to 2.5 min (64 atoms, 80 k-points) on 16 vCPUs (AMD EPYC), summing to 8.9 min.", "r²SCAN relaxation (16 atoms, 144 k-points, spin-polarised, 6 steps): 32 s on 16 vCPUs (AMD EPYC).", "r²SCAN single point with band energies (16 atoms, 320 k-points, bands at 170 k-points, spin-polarised): 37 s on 16 vCPUs (AMD EPYC).", "Together these used 2.7 vCPU-hours."]}}